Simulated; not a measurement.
{"formula": "AgHgVO4", "space_group": "C2", "property": "dielectric response", "method": {"name": "r²SCAN perturbation theory, at 0 K", "program": "dft", "known_error": "In our tests against measurements, in r²SCAN, electronic permittivities over 5, in transition metals' compounds, were typically 16% too high (12 crystals)."}, "notes": ["The indices and the reflectance, at normal incidence, hold well below the gap and above the vibrations, and the polarisability is by Clausius and Mossotti's relation. A single permittivity is a mean over directions, and the single index and the reflectance follow from the mean electronic permittivity. The principal indices are listed lowest first, and the birefringence is their spread.", "Tensors have x along a and y in the plane of a and b, and a Born tensor is that of the atom at its site's listed position, with a row for each direction of the field. An element's sites are numbered in the structure's order.", "The listed frequencies are harmonic, at Γ and transverse, with each degenerate set given once, and a negative one is imaginary. Stability away from Γ wasn't calculated.", "The values leave out spin–orbit coupling.", "The remaining notes are on the crystal's structure and ground state.", "A real form can lie above another if it is made at high pressure or temperature. DFT can also misrank two forms, as r²SCAN puts rutile above anatase, and hcp Co above bcc.", "r²SCAN puts Cu's and Ag's filled d levels too high, so such a compound's gap is typically 0.8 to 1.5 eV too narrow, and can close."], "caution": "Some of these results are doubtful; see the notes after them.", "structure": {"cell": {"a": 10.321, "b": 5.438, "c": 7.158, "beta": 98.43}, "sites": [["Ag", "4c", 0.1331, 0, 0.2173], ["Hg", "2a", 0, 0.5253, 0], ["Hg", "2b", 0, 0.4858, 0.5], ["V", "4c", 0.187, 0.9894, 0.7283], ["O", "4c", 0.1355, 0.1364, 0.5239], ["O", "4c", 0.117, 0.1157, 0.9029], ["O", "4c", 0.1379, 0.5419, 0.2328], ["O", "4c", 0.1434, 0.6827, 0.7146]], "relaxed_in": "r²SCAN", "starting_structure": "a measured one from the Crystallography Open Database"}, "values": {"static_permittivity": null, "electronic_permittivity": 5.05, "ionic_permittivity": null, "refractive_index": 2.25, "principal_refractive_indices": [2.202, 2.203, 2.332], "birefringence": 0.13, "reflectance_below_the_gap": 0.147, "electronic_polarisability_Å3_per_formula_unit": 13.6, "static_permittivity_tensor": null, "electronic_permittivity_tensor": [[4.93, 0, 0.21], [0, 4.85, 0], [0.21, 0, 5.35]], "born_charges_e": [{"site": "Ag", "mean": 1.29, "tensor": [[1.22, 0.05, 0.03], [0.13, 1.26, 0.02], [-0.01, 0.02, 1.38]]}, {"site": "Hg1", "mean": 2.4, "tensor": [[2.52, 0, 0.81], [0, 1.98, 0], [0.46, 0, 2.7]]}, {"site": "Hg2", "mean": 2.87, "tensor": [[2.82, 0, 0.07], [0, 3.31, 0], [0.44, 0, 2.49]]}, {"site": "V", "mean": 4.19, "tensor": [[4.27, 0.72, -0.34], [0.44, 4.25, -0.57], [0.13, 0.37, 4.04]]}, {"site": "O1", "mean": -1.93, "tensor": [[-1.04, 0.29, -0.26], [0.45, -1.86, 1.32], [-0.68, 1.33, -2.87]]}, {"site": "O2", "mean": -1.88, "tensor": [[-1.79, 0.57, 0.96], [0.39, -1.28, -0.61], [1.25, -1.01, -2.57]]}, {"site": "O3", "mean": -2.21, "tensor": [[-3.79, 0.46, -0.61], [0.56, -1.34, 0.06], [-0.9, 0.22, -1.49]]}, {"site": "O4", "mean": -2.1, "tensor": [[-1.53, -0.99, -0.22], [-0.86, -3.67, -0.3], [-0.23, -0.53, -1.09]]}], "infrared_active_frequencies_cm-1": [-12, 38, 50, 50, 60, 68, 69, 78, 84, 98, 110, 118, 127, 147, 150, 169, 207, 210, 219, 232, 270, 285, 290, 320, 330, 331, 357, 379, 382, 411, 447, 680, 694, 744, 756, 796, 853, 860, 862], "permittivity_that_each_adds": null, "other_optical_frequencies_cm-1": [], "highest_polar_longitudinal_frequency_cm-1": 889}, "ground_state": {"method": "r²SCAN", "program": "dft", "energy_above_hull_meV_per_atom": 28, "magnetic_order": "none"}, "notes_on_the_results": {"notes": ["The static permittivity is too unsure to count as a result. A polar vibration, at 12i cm⁻¹, is too near zero to tell whether the crystal would distort, since for such a vibration a real frequency under 22 cm⁻¹ can't be told from an imaginary one. From the electrons and the real vibrations alone, the static permittivity would be 15.2 along b, and from 9.68 to 15.1 in the plane of a and c, with a mean of 13.3. That leaves out a polar vibration that came out imaginary or at zero, so a real crystal's value may be far higher for a field along that vibration's dipole.", "The lowest optical vibration's kinetic energy is 37% O, 29% Ag, 22% Hg and 12% V, and the highest one's 77% O and 23% V.", "By site, the lowest vibration's kinetic energy is 29% Ag, 15% O1, 15% Hg1, 12% O2 and 12% V.", "The remaining notes are on the crystal's structure and ground state.", "The crystal lies 28 meV per atom above another structure of this formula, one from our own calculations in space group P-1."]}, "run_times": {"this_property": ["r²SCAN DFPT Γ-point phonons, permittivity and Born charges with their ground state (14 atoms, 72 k-points, further k-points of its own for the field's response): 45 s on 16 vCPUs (AMD EPYC).", "r²SCAN DFPT Γ-point phonons with their ground state (14 atoms, 288 k-points): 3.1 min on 16 vCPUs (Intel Xeon).", "Together these used 62 vCPU-minutes."]}}